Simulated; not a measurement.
{"formula": "BaPo(BO3)2", "space_group": "R-3", "property": "refractive index and optical absorption", "method": {"name": "r²SCAN with spin–orbit coupling, by independent particles, with the shift that would give HSE06's gap without the coupling, and without excitons, local fields or phonons", "program": "dft", "known_error": "In our tests it missed 15 measured gaps of compounds of Tl, Pb or Bi by 0.4 eV on average, mostly too low, and eight refractive indices were 4% too high."}, "notes": ["Each transition is smeared by 0.1 eV, which limits how well an onset is placed.", "Local fields, which are strong in a molecule or a molecular ion, would lower the index most along its bonds, and can halve the birefringence.", "The remaining notes are on the crystal's structure and ground state.", "Nearly all the compounds of Po from which the hull is built are copies of like elements' compounds, so a missing competing phase is likelier than usual.", "Without spin–orbit coupling, the gap in r²SCAN of a compound of Pb, Bi or Po can be far wider than the real one, as it is in PbTe and Bi₂Te₃.", "With spin–orbit coupling a gap in r²SCAN is usually too narrow, so it needn't be nearer the real one than the gap without."], "structure": {"cell": {"a": 5.2, "c": 18.345}, "sites": [["Ba", "3a", 0, 0, 0], ["B", "6c", 0, 0, 0.2374], ["Po", "3b", 0, 0, 0.5], ["O", "18f", 0.0468, 0.2852, 0.24]], "relaxed_in": "r²SCAN", "starting_structure": "a guess, made by putting other elements into another crystal's structure, with its cell estimated from like compounds, by learned potentials and a fit to DFT's volumes"}, "values": {"refractive_index_at_long_wavelengths": 1.95, "electronic_permittivity": 3.8, "refractive_index_at_589_nm": 2.02, "refractive_index_at_589_nm_by_polarisation": {"across c": 2.06, "along c": 1.93}, "birefringence_at_long_wavelengths": 0.104, "birefringence_at_589_nm": 0.126, "abbe_number": 18, "onset_of_direct_absorption_at_1_per_μm_eV": 3.87, "onset_above_band_gap_eV": 0.0, "onset_of_direct_absorption_at_10_per_μm_eV": 3.94, "direct_absorption_at_589_nm_per_μm": 0, "efficiency_of_an_ideal_solar_cell_0.5_μm_thick_by_direct_absorption_percent": 0.1}, "ground_state": {"method": "r²SCAN", "program": "dft", "energy_above_hull_meV_per_atom": 20, "magnetic_order": "none"}, "notes_on_the_results": {"notes": ["Every transition is moved up by 0.77 eV, which without the coupling would make the least direct gap 4.72 eV, as in HSE06. The coupling narrows r²SCAN's least direct gap by 0.85 eV, to 3.10 eV, which the shift makes 3.87 eV. It narrows r²SCAN's band gap by 0.85 eV, and the same change turns the 4.72 eV in HSE06 into 3.87 eV.", "All polarisations reach 1 per μm together, at 3.87 eV.", "Up to 11 eV, the mean ε₂, smoothed by 0.1 eV, has 6 peaks, of which the lowest in energy and the most prominent are 5.5 at 4.2 eV, 2.0 at 5.0 eV, 4.6 at 6.2 eV and 4.3 at 7.7 eV.", "Without the coupling, by the same functional and shift, absorption would reach 1 per μm at 4.72 eV, which is at its band gap of 4.72 eV; the spread between polarisations would be 0.39 eV; the index at 589 nm would be 1.94; the Abbe number would be 28.5; a film's efficiency would be 0.0%."]}, "run_times": {"this_property": ["r²SCAN single point (10 atoms, 81 k-points): 7 s on 4 vCPUs (Intel Xeon).", "HSE06 single point with band energies (10 atoms, 36 k-points, bands at 4 k-points): 21 s on 16 vCPUs (Intel Xeon).", "r²SCAN+SOC single point with band energies (10 atoms, 81 k-points, with a search for the band edges over many further k-points): 29 s on 16 vCPUs (AMD EPYC).", "r²SCAN+SOC single point with independent-particle optics (10 atoms, 100 k-points, 6,400-point k-mesh for the optics, 72 empty bands): 49 min on 16 vCPUs (Intel Xeon).", "r²SCAN single point with independent-particle optics (10 atoms, 100 k-points, 6,400-point k-mesh for the optics, 36 empty bands): 70 s on 16 vCPUs (AMD EPYC).", "r²SCAN single point with independent-particle optics (10 atoms, 162 k-points, 36 empty bands, k·p interpolation between the k-points): 16 min on 4 vCPUs (Intel Xeon).", "Together these used 15 vCPU-hours."]}}